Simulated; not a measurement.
{"formula": "Sc2Cu2In", "space_group": "P4_2/mnm", "property": "orbital make-up of the electronic states", "method": {"name": "r²SCAN, with Löwdin's projections of the states", "program": "our DFT code", "known_error": "In our tests on 61 crystals, our DFT code and VASP agreed within 0.05 eV on a centre and 1 point on a share nine times in ten, but another choice of orbitals often changes a share by 10 to 60% of itself, and typically moves a centre by 0.1 eV, or by 0.3 for an early metal's d and 0.7 for a metal's p."}, "notes": ["Our DFT code projects the states on free atoms' orbitals, made orthogonal by Löwdin's method, and our own script averages over energy, so counts and shares are approximate.", "A shell's centre is the mean energy of the middle 80% of its filled states, over all its element's atoms, and its marks are the means around their 10% and 90% points. Its count includes its share of the bonds, so a formally empty shell has one too.", "Energies are from the Fermi level, and states are counted down to −12 eV, or −17 for Sc 3d, In 5s and In 5p. A shell may have gaps between its marks, so its centre is a mean and needn't be a level. Weight in a distant band can pull a mark far out, and the centre too.", "Densities of states are of both spins, and are converged to about 5%, except beside narrow peaks and in dips. Those at the Fermi level are averaged over about 0.1 eV, so beside a steep edge they take in its tail.", "The rest of the states lies in shells that aren't named, such as most elements' outer s, or in no orbital, as between the atoms. Most metals' empty p shells aren't projected on, so their neighbours' counts and shares take in part of that weight.", "The d shell of Sc is wide enough to take in part of the neighbours' states, so its weight in the filled states and at the Fermi level can be too high.", "These states are calculated without spin–orbit coupling, which would split In 5p."], "structure": {"cell": {"a": 7.215, "c": 6.848}, "sites": [["Sc", "4f", 0.1572, 0.1572, 0], ["Sc", "4g", 0.3178, 0.6822, 0], ["Cu", "8j", 0.3773, 0.3773, 0.2187], ["In", "4d", 0, 0.5, 0.25]], "relaxed_in": "r²SCAN", "starting_structure": "a calculated one from the Open Quantum Materials Database"}, "values": {"filled_shells": {"Sc 3d": {"electrons_per_atom": 1.9, "centre_eV": -1.8, "lower_mark_eV": -4.5, "upper_mark_eV": -0.1}, "Cu 3d": {"electrons_per_atom": 9.7, "centre_eV": -3.4, "lower_mark_eV": -4.0, "upper_mark_eV": -2.7}, "In 5s": {"electrons_per_atom": 1.2, "centre_eV": -5.84, "lower_mark_eV": -7.7, "upper_mark_eV": -2.2}, "In 5p": {"electrons_per_atom": 2.8, "centre_eV": -2.43, "lower_mark_eV": -5.5, "upper_mark_eV": -0.5}}, "states_at_the_fermi_level_per_eV_per_atom": 0.75, "mean_states_per_eV_per_atom_in_ranges_from_the_fermi_level": {"−1.5 to 0 eV": 0.58, "−0.3 to 0 eV": 0.83, "0 to 0.3 eV": 0.53, "0 to 1.5 eV": 0.58}, "shares_at_the_fermi_level_percent": {"Sc 3d": 61, "In 5p": 12, "Cu 3d": 5, "In 5s": 1, "the rest": 21}, "states_at_the_fermi_level_per_eV_per_atom_of_its_element": {"Sc 3d": 1.15, "Cu 3d": 0.092, "In 5s": 0.023, "In 5p": 0.44}}, "ground_state": {"method": "r²SCAN", "program": "our DFT code", "energy_above_hull_meV_per_atom": 0, "magnetic_order": "none"}, "notes_on_the_results": {"notes": ["Within 1.5 eV of the Fermi level the density of states, per eV and atom and averaged over about 0.1 eV, is highest (0.96) at +0.95 eV. It stays above half of that from +0.53 to +1.33 eV. Within 1.5 eV of the Fermi level it is lowest (0.28) at +0.35 eV."]}, "run_times": {"this_property": ["Our DFT code, r²SCAN single point with density of states (20 atoms, 5×5×5 k-mesh, 810-point k-mesh for the density of states): 94 s on 16 vCPUs (Intel Xeon)."]}}